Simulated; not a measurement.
{"formula": "ZnBeTe2", "space_group": "R3m", "property": "refractive index and optical absorption", "method": {"name": "r²SCAN with spin–orbit coupling, by independent particles, with the shift that would give HSE06's gap without the coupling, and without excitons, local fields or phonons", "program": "dft", "known_error": "In our tests it missed 15 measured gaps of compounds of Tl, Pb or Bi by 0.4 eV on average, mostly too low, and eight refractive indices were 4% too high."}, "notes": ["Each transition is smeared by 0.1 eV, which limits how well an onset is placed.", "The onsets share the error of HSE06's gap. In our tests on 150 semiconductors to which it gave 1 to 4 eV, HSE06 missed the measured gap by 0.3 eV on average, and was up to about 1 eV too narrow in ionic ones.", "The remaining notes are on the crystal's structure and ground state.", "The gap in r²SCAN+rVV10 is typically 20 to 30% too narrow, by our tests.", "With spin–orbit coupling a gap in r²SCAN+rVV10 is usually too narrow, so it needn't be nearer the real one than the gap without."], "values": {"refractive_index_at_long_wavelengths": 2.66, "electronic_permittivity": 7.07, "refractive_index_at_589_nm": 2.85, "refractive_index_at_589_nm_by_polarisation": {"across c": 2.84, "along c": 2.88}, "birefringence_at_long_wavelengths": 0.03, "birefringence_at_589_nm": 0.037, "abbe_number": null, "onset_of_direct_absorption_at_1_per_μm_eV": 2.96, "onset_above_band_gap_eV": 0.66, "onset_of_direct_absorption_at_10_per_μm_eV": 3.68, "direct_absorption_at_589_nm_per_μm": 0, "efficiency_of_an_ideal_solar_cell_0.5_μm_thick_by_direct_absorption_percent": 4.3}, "structure": {"cell": {"a": 4.146, "c": 20.369}, "sites": [["Zn", "3a", 0, 0, 0], ["Be", "3a", 0, 0, 0.4988], ["Te", "3a", 0, 0, 0.1286], ["Te", "3a", 0, 0, 0.6184]], "relaxed_in": "r²SCAN+rVV10", "starting_structure": "a calculated one from the Alexandria database"}, "ground_state": {"method": "r²SCAN+rVV10", "program": "dft", "energy_above_hull_meV_per_atom": 28, "magnetic_order": "none"}, "notes_on_the_results": {"notes": ["Every transition is moved up by 0.45 eV, which without the coupling would make the least direct gap 3.02 eV, as in HSE06. The coupling narrows r²SCAN's least direct gap by 0.28 eV, to 2.29 eV, which the shift makes 2.74 eV. It narrows r²SCAN's band gap by 0.28 eV, and the same change turns the 2.59 eV in HSE06 into 2.31 eV.", "Some polarisation reaches 1 per μm at 2.92 eV, and at 3.04 eV all of them do, a spread of 0.12 eV. By axis, it is first reached at 2.92 eV across c and 3.04 eV along c.", "Up to 10 eV, the mean ε₂, smoothed by 0.1 eV, has a peak of 22 at 5.5 eV.", "The mean index rises by 0.1668 from 656 to 486 nm, for an Abbe number of 11.1, which doesn't count, since the crystal absorbs at or near those wavelengths.", "Sunlight (AM1.5G) offers 8.9 mA/cm² above the band gap of 2.31 eV, of which a film 500 nm thick on a mirror, with no reflection at its front, absorbs 2.4 by direct transitions. With only the radiative loss of a perfect absorber with that gap, a film's efficiency would be 4.3%. With so indirect a gap a real film also absorbs with a phonon's help, as silicon does, and could be far more efficient.", "Without the coupling, by the same functional and shift, absorption would reach 1 per μm at 3.15 eV, which is 0.56 eV above its band gap of 2.59 eV; the spread between polarisations would be 0.19 eV; the index at 589 nm would be 2.84; the Abbe number would be 11.8; a film's efficiency would be 2.7%."]}, "run_times": {"this_property": ["r²SCAN single point, 2 runs (4 atoms): 5 s (108 k-points) and 10 s (392 k-points) on 4 vCPUs (AMD EPYC).", "r²SCAN single point with band energies, 2 runs (4 atoms, 108 k-points): 6 s (bands at 8 k-points) and 9 s (bands at 68 k-points) on 4 vCPUs (AMD EPYC).", "HSE06 single point with band energies (4 atoms, 108 k-points, bands at 1 k-point): 13 s on 16 vCPUs (AMD EPYC).", "r²SCAN+SOC single point with band energies (4 atoms, 108 k-points, with a search for the band edges over many further k-points): 7 s on 16 vCPUs (AMD EPYC).", "r²SCAN+SOC single point with independent-particle optics (4 atoms, 196 k-points, 24,500-point k-mesh for the optics, 86 bands): 3.9 min on 16 vCPUs (AMD EPYC).", "r²SCAN single point with independent-particle optics (4 atoms, 196 k-points, 24,500-point k-mesh for the optics, 43 bands): 54 s on 16 vCPUs (AMD EPYC).", "r²SCAN single point with independent-particle optics (4 atoms, 196 k-points, 43 bands, k·p interpolation between the k-points): 19 s on 4 vCPUs (AMD EPYC).", "Together these used 85 vCPU-minutes."]}}